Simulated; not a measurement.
{"formula": "Li2FeOsO6", "space_group": "R3", "property": "magnetic ground state among collinear orders", "method": {"name": "r²SCAN+U (U = 2.5 eV on Fe)", "program": "dft", "known_error": "On oxides and halides with a U in our tests, it told rightly whether a magnet has a net moment or is an antiferromagnet in 158 of 184, missed measured ordered moments by 0.3 μB on average, and gave an order to 10 of 11 that really have none. Its competing phases and elements may have used any of our builds. Put on one zero, their energies agreed within 0.13 meV per atom in nine of ten, but about one magnetic run in fifty ended in another state."}, "notes": ["The moments are spins alone, and a site's is that within a sphere whose radius is about 0.4 of its atom's shortest bond. That holds only a third to three quarters of a 4d or 5d ion's spin.", "A label such as O1 counts that element's sites, in the structure's order.", "The values with spin–orbit coupling rest on a further run, with no atom moved and the spins started along c. All the others leave it out.", "The magnetic orders were compared without spin–orbit coupling, which is strong on Os, and can change which is lowest."], "caution": "Some of these results are doubtful; see the notes after them.", "values": {"magnetic_order": "ferrimagnetic", "kind_of_order_is_decided_in_this_method": true, "net_moment_μB_per_formula_unit": 4.0, "magnetisation_T": 0.48, "site_moments_μB": {"Fe": 3.86, "Os": -0.37, "O1": 0.04, "O2": 0.1}, "spin_polarisation_at_fermi_level_percent": -100, "whole_band_gap_of_the_insulating_spin_eV": 1.51, "with_spin_orbit": {"sizes_of_spin_moments_μB": {"Fe": 3.86, "Os": 0.35}, "net_spin_moment_μB_per_formula_unit": 4.04}, "without_it_on_the_same_k_points": {"sizes_of_spin_moments_μB": {"Fe": 3.86, "Os": 0.37}, "net_spin_moment_μB_per_formula_unit": 4.0}, "list_of_orders": [{"order": "parallel spins on Fe with Os opposed", "energy_meV_per_magnetic_atom": 0}, {"order": "spins opposed in 2/3 of the Fe–Fe pairs at 5.02 Å, 1/3 at 5.31 Å and 2/3 at 7.31 Å", "energy_meV_per_magnetic_atom": 110}, {"order": "spins opposed in 2/3 of the Fe–Fe pairs at 5.02 Å, 2/3 at 5.31 Å and none at 7.31 Å", "energy_meV_per_magnetic_atom": 132}, {"order": "spins opposed in 2/3 of the Fe–Fe pairs at 5.02 Å, 1/3 at 5.31 Å and all at 7.31 Å", "energy_meV_per_magnetic_atom": 163}]}, "structure": {"cell": {"a": 5.021, "c": 13.36}, "sites": [["Li", "3a", 0, 0, 0], ["Li", "3a", 0, 0, 0.4982], ["Fe", "3a", 0, 0, 0.7138], ["Os", "3a", 0, 0, 0.2093], ["O", "9b", 0.0072, 0.3777, 0.9513], ["O", "9b", 0.0489, 0.6949, 0.7892]], "relaxed_in": "r²SCAN+U (U = 2.5 eV on Fe)", "starting_structure": "a calculated one from the Alexandria database"}, "ground_state": {"method": "r²SCAN+U", "program": "dft", "energy_above_hull_meV_per_atom": 27}, "notes_on_the_results": {"notes": ["By their coarse meshes of k-points, the list's energies can be several meV off.", "The polarisation is averaged over about 0.1 eV, and is negative since it favours the minority spin.", "The pairs that O bridges at over 140° are Fe–O–Os at 3.62 Å (140°) and 3.69 Å (142°), all opposed.", "This is the lowest state found from ten collinear starts. The list's distances and energies, per Fe, are from rougher runs with fewer k-points, on the structure relaxed from parallel spins. With the two compared states relaxed and with the full k-points, the best other state of short period whose large spins aren't parallel (spins opposed in 2/3 of the pairs at 5.02 Å, 2/3 at 5.31 Å and none at 7.31 Å) lies 122 meV per Fe higher. An order that turns over less often, as with two layers up and two down, or unevenly, as with one spin in four, lies closer to parallel spins, at +110 meV per Fe in the rougher runs, but isn't counted as the best other state. The list leaves out further states, from +163 up.", "The Fe ions lie on a symmetry axis and, by a rough count from the net moment, may have their d level partly filled, and no run started from a Jahn–Teller distortion that alternates from ion to ion. So r²SCAN+U could have missed a gap that needs such a distortion, or an order of the orbitals or charges.", "The electrons with a U may settle in several states, and this is the lowest that a search found in this cell.", "It is a half-metal, with its gap in the majority spin.", "The crystal comes out as a metal with its U, which suits insulators: a U favours moments, and an order of charges or orbitals that would open a gap can be missed."]}}